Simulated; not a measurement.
{"series": "Core levels after adsorption of pyridine on bare Cu", "what_changes": "the face", "about": "These values are gathered from the members' own records, and the series may have further members that aren't given here. A pair of members is compared in the methods that have both. The methods disagree on it if two put it in opposite orders, each by more than any stated margin, and it's otherwise too close to tell if one is within that margin. Signs are counted likewise. A percentage is null where the mean size is within the margin. Agreement between methods doesn't show that they're right.", "quantities": [{"quantity": "N 1s binding energy from the Fermi level, in eV", "methods_and_checks": ["Plane-wave PAW DFT in VASP 6.6.1, as the difference of total energies with and without a core hole, corrected on a surface for the hole's periodic images. Each functional takes the same structure, which r²SCAN+rVV10 in our DFT code relaxed, mostly from a learned potential's proposal. Each element's binding energies are tied to one measured line, so the functionals' agreement on their size shows little, and it's their changes between members that test them. The runs have a frozen core, and on our test molecules r²SCAN's 2p shifts of Al, Si, P and S were on average 6 to 7% larger than all-electron PySCF's, by up to 0.6 eV, and some metals' were off by as large a share or more. A small shift whose initial- and final-state parts nearly cancel can be off by a larger one. A member with unlike atoms of an element gives the sort that its note names. Unless the quantity names an element, that atom can be of another element from one member to the next, as the one that binds comes first. Outside metals each face has its own zero, its vacuum level, so a change of binding energy between faces includes that of their potentials, and spectra wouldn't show it as it stands. Members can differ in their site and coverage, and their own records have the known errors."], "members": [{"member": "bare Cu(111)", "note": "1s of N in pyridine, bonded to 2 C, and to Cu of the surface; its sort is unchecked against measurements", "r²SCAN": 399.21, "RPBE": 399.11, "PBEsol": 399.27}, {"member": "bare Cu(100)", "note": "1s of N in pyridine, bonded to 2 C, and to Cu of the surface; its sort is unchecked against measurements", "r²SCAN": 398.03, "RPBE": 398.01, "PBEsol": 398.15}], "agreement": {"margin": 0.1, "all methods": {"on_each_member's_sign": {"agree": 2, "disagree": 0}, "on_each_pair's_order": {"agree": 1, "disagree": 0}}, "RPBE against r²SCAN": {"on_each_member's_sign": {"agree": 2, "disagree": 0}, "on_each_pair's_order": {"agree": 1, "disagree": 0}, "mean_difference": -0.06, "mean_absolute_difference_as_percent_of_the_mean_size": 0.0, "mean_absolute_difference_in_changes_between_members_as_percent_of_their_mean_size": 6.8}, "PBEsol against r²SCAN": {"on_each_member's_sign": {"agree": 2, "disagree": 0}, "on_each_pair's_order": {"agree": 1, "disagree": 0}, "mean_difference": 0.09, "mean_absolute_difference_as_percent_of_the_mean_size": 0.0, "mean_absolute_difference_in_changes_between_members_as_percent_of_their_mean_size": 5.1}}}, {"quantity": "shift from free pyridine's N bonded to 2 C, in eV", "methods_and_checks": ["Plane-wave PAW DFT in VASP 6.6.1, as the difference of total energies with and without a core hole, corrected on a surface for the hole's periodic images. Each functional takes the same structure, which r²SCAN+rVV10 in our DFT code relaxed, mostly from a learned potential's proposal. Each element's binding energies are tied to one measured line, so the functionals' agreement on their size shows little, and it's their changes between members that test them. The runs have a frozen core, and on our test molecules r²SCAN's 2p shifts of Al, Si, P and S were on average 6 to 7% larger than all-electron PySCF's, by up to 0.6 eV, and some metals' were off by as large a share or more. A small shift whose initial- and final-state parts nearly cancel can be off by a larger one. A member with unlike atoms of an element gives the sort that its note names. Unless the quantity names an element, that atom can be of another element from one member to the next, as the one that binds comes first. Outside metals each face has its own zero, its vacuum level, so a change of binding energy between faces includes that of their potentials, and spectra wouldn't show it as it stands. Members can differ in their site and coverage, and their own records have the known errors."], "members": [{"member": "bare Cu(111)", "note": "1s of N in pyridine, bonded to 2 C, and to Cu of the surface; counted from free pyridine's N bonded to 2 C; its sort is unchecked against measurements", "r²SCAN": -0.52, "RPBE": -0.77, "PBEsol": -0.49}, {"member": "bare Cu(100)", "note": "1s of N in pyridine, bonded to 2 C, and to Cu of the surface; counted from free pyridine's N bonded to 2 C; its sort is unchecked against measurements", "r²SCAN": -1.97, "RPBE": -2.1, "PBEsol": -1.85}], "agreement": {"margin": 0.1, "all methods": {"on_each_member's_sign": {"agree": 2, "disagree": 0}, "on_each_pair's_order": {"agree": 1, "disagree": 0}}, "RPBE against r²SCAN": {"on_each_member's_sign": {"agree": 2, "disagree": 0}, "on_each_pair's_order": {"agree": 1, "disagree": 0}, "mean_difference": -0.19, "mean_absolute_difference_as_percent_of_the_mean_size": 15.3, "mean_absolute_difference_in_changes_between_members_as_percent_of_their_mean_size": 8.3}, "PBEsol against r²SCAN": {"on_each_member's_sign": {"agree": 2, "disagree": 0}, "on_each_pair's_order": {"agree": 1, "disagree": 0}, "mean_difference": 0.075, "mean_absolute_difference_as_percent_of_the_mean_size": 6.0, "mean_absolute_difference_in_changes_between_members_as_percent_of_their_mean_size": 6.2}}}, {"quantity": "C 1s binding energy from the Fermi level, in eV", "methods_and_checks": ["Plane-wave PAW DFT in VASP 6.6.1, as the difference of total energies with and without a core hole, corrected on a surface for the hole's periodic images. Each functional takes the same structure, which r²SCAN+rVV10 in our DFT code relaxed, mostly from a learned potential's proposal. Each element's binding energies are tied to one measured line, so the functionals' agreement on their size shows little, and it's their changes between members that test them. The runs have a frozen core, and on our test molecules r²SCAN's 2p shifts of Al, Si, P and S were on average 6 to 7% larger than all-electron PySCF's, by up to 0.6 eV, and some metals' were off by as large a share or more. A small shift whose initial- and final-state parts nearly cancel can be off by a larger one. A member with unlike atoms of an element gives the sort that its note names. Unless the quantity names an element, that atom can be of another element from one member to the next, as the one that binds comes first. Outside metals each face has its own zero, its vacuum level, so a change of binding energy between faces includes that of their potentials, and spectra wouldn't show it as it stands. Members can differ in their site and coverage, and their own records have the known errors."], "members": [{"member": "bare Cu(111)", "note": "1s of C in pyridine, bonded to H, N and C; its sort is unchecked against measurements", "r²SCAN": 285.33, "RPBE": 285.21, "PBEsol": 285.3}, {"member": "bare Cu(100)", "note": "1s of C in pyridine, bonded to H, N and C, and to Cu of the surface; its sort is unchecked against measurements", "r²SCAN": 284.9, "RPBE": 284.86, "PBEsol": 284.95}], "agreement": {"margin": 0.1, "all methods": {"on_each_member's_sign": {"agree": 2, "disagree": 0}, "on_each_pair's_order": {"agree": 1, "disagree": 0}}, "RPBE against r²SCAN": {"on_each_member's_sign": {"agree": 2, "disagree": 0}, "on_each_pair's_order": {"agree": 1, "disagree": 0}, "mean_difference": -0.08, "mean_absolute_difference_as_percent_of_the_mean_size": 0.0, "mean_absolute_difference_in_changes_between_members_as_percent_of_their_mean_size": 18.6}, "PBEsol against r²SCAN": {"on_each_member's_sign": {"agree": 2, "disagree": 0}, "on_each_pair's_order": {"agree": 1, "disagree": 0}, "mean_difference": 0.01, "mean_absolute_difference_as_percent_of_the_mean_size": 0.0, "mean_absolute_difference_in_changes_between_members_as_percent_of_their_mean_size": 18.6}}}, {"quantity": "shift from free pyridine's C bonded to H, N and C, in eV", "methods_and_checks": ["Plane-wave PAW DFT in VASP 6.6.1, as the difference of total energies with and without a core hole, corrected on a surface for the hole's periodic images. Each functional takes the same structure, which r²SCAN+rVV10 in our DFT code relaxed, mostly from a learned potential's proposal. Each element's binding energies are tied to one measured line, so the functionals' agreement on their size shows little, and it's their changes between members that test them. The runs have a frozen core, and on our test molecules r²SCAN's 2p shifts of Al, Si, P and S were on average 6 to 7% larger than all-electron PySCF's, by up to 0.6 eV, and some metals' were off by as large a share or more. A small shift whose initial- and final-state parts nearly cancel can be off by a larger one. A member with unlike atoms of an element gives the sort that its note names. Unless the quantity names an element, that atom can be of another element from one member to the next, as the one that binds comes first. Outside metals each face has its own zero, its vacuum level, so a change of binding energy between faces includes that of their potentials, and spectra wouldn't show it as it stands. Members can differ in their site and coverage, and their own records have the known errors."], "members": [{"member": "bare Cu(111)", "note": "1s of C in pyridine, bonded to H, N and C; counted from free pyridine's C bonded to H, N and C; its sort is unchecked against measurements", "r²SCAN": -1.15, "RPBE": -1.4, "PBEsol": -1.18}, {"member": "bare Cu(100)", "note": "1s of C in pyridine, bonded to H, N and C, and to Cu of the surface; counted from free pyridine's C bonded to H, N and C; its sort is unchecked against measurements", "r²SCAN": -1.85, "RPBE": -1.98, "PBEsol": -1.76}], "agreement": {"margin": 0.1, "all methods": {"on_each_member's_sign": {"agree": 2, "disagree": 0}, "on_each_pair's_order": {"agree": 1, "disagree": 0}}, "RPBE against r²SCAN": {"on_each_member's_sign": {"agree": 2, "disagree": 0}, "on_each_pair's_order": {"agree": 1, "disagree": 0}, "mean_difference": -0.19, "mean_absolute_difference_as_percent_of_the_mean_size": 12.7, "mean_absolute_difference_in_changes_between_members_as_percent_of_their_mean_size": 17.1}, "PBEsol against r²SCAN": {"on_each_member's_sign": {"agree": 2, "disagree": 0}, "on_each_pair's_order": {"agree": 1, "disagree": 0}, "mean_difference": 0.03, "mean_absolute_difference_as_percent_of_the_mean_size": 4.0, "mean_absolute_difference_in_changes_between_members_as_percent_of_their_mean_size": 17.1}}}, {"quantity": "shift from free pyridine's C bonded to H and 2 C, in eV", "methods_and_checks": ["Plane-wave PAW DFT in VASP 6.6.1, as the difference of total energies with and without a core hole, corrected on a surface for the hole's periodic images. Each functional takes the same structure, which r²SCAN+rVV10 in our DFT code relaxed, mostly from a learned potential's proposal. Each element's binding energies are tied to one measured line, so the functionals' agreement on their size shows little, and it's their changes between members that test them. The runs have a frozen core, and on our test molecules r²SCAN's 2p shifts of Al, Si, P and S were on average 6 to 7% larger than all-electron PySCF's, by up to 0.6 eV, and some metals' were off by as large a share or more. A small shift whose initial- and final-state parts nearly cancel can be off by a larger one. A member with unlike atoms of an element gives the sort that its note names. Unless the quantity names an element, that atom can be of another element from one member to the next, as the one that binds comes first. Outside metals each face has its own zero, its vacuum level, so a change of binding energy between faces includes that of their potentials, and spectra wouldn't show it as it stands. Members can differ in their site and coverage, and their own records have the known errors."], "members": [{"member": "bare Cu(111)", "note": "1s of C in pyridine, bonded to H and 2 C; counted from free pyridine's C bonded to H and 2 C (the one at 290.70 eV in r²SCAN, 1.39 and 1.39 Å from its heavy neighbours); its own record has a doubt; its sort is unchecked against measurements. Of its like atoms that share a line, only the one with the hole gives the shift. They differ in the gas, so a step to another member can include a change of atom.", "r²SCAN": -0.8, "RPBE": -1.05, "PBEsol": -0.86}, {"member": "bare Cu(100)", "note": "1s of C in pyridine, bonded to H and 2 C, and to Cu of the surface; counted from free pyridine's C bonded to H and 2 C (the one at 291.01 eV in r²SCAN, 1.39 and 1.39 Å from its heavy neighbours); its sort is unchecked against measurements. Of its like atoms that share a line, only the one with the hole gives the shift. They differ in the gas, so a step to another member can include a change of atom.", "r²SCAN": -2.13, "RPBE": -2.24, "PBEsol": -2.02}], "agreement": {"margin": 0.1, "all methods": {"on_each_member's_sign": {"agree": 2, "disagree": 0}, "on_each_pair's_order": {"agree": 1, "disagree": 0}}, "RPBE against r²SCAN": {"on_each_member's_sign": {"agree": 2, "disagree": 0}, "on_each_pair's_order": {"agree": 1, "disagree": 0}, "mean_difference": -0.18, "mean_absolute_difference_as_percent_of_the_mean_size": 12.3, "mean_absolute_difference_in_changes_between_members_as_percent_of_their_mean_size": 10.5}, "PBEsol against r²SCAN": {"on_each_member's_sign": {"agree": 2, "disagree": 0}, "on_each_pair's_order": {"agree": 1, "disagree": 0}, "mean_difference": 0.025, "mean_absolute_difference_as_percent_of_the_mean_size": 5.8, "mean_absolute_difference_in_changes_between_members_as_percent_of_their_mean_size": 12.8}}}, {"quantity": "shift from the substrate's own line, of a surface atom that the species has changed, in eV", "methods_and_checks": ["Plane-wave PAW DFT in VASP 6.6.1, as the difference of total energies with and without a core hole, corrected on a surface for the hole's periodic images. Each functional takes the same structure, which r²SCAN+rVV10 in our DFT code relaxed, mostly from a learned potential's proposal. Each element's binding energies are tied to one measured line, so the functionals' agreement on their size shows little, and it's their changes between members that test them. The runs have a frozen core, and on our test molecules r²SCAN's 2p shifts of Al, Si, P and S were on average 6 to 7% larger than all-electron PySCF's, by up to 0.6 eV, and some metals' were off by as large a share or more. A small shift whose initial- and final-state parts nearly cancel can be off by a larger one. A member with unlike atoms of an element gives the sort that its note names. Unless the quantity names an element, that atom can be of another element from one member to the next, as the one that binds comes first. Outside metals each face has its own zero, its vacuum level, so a change of binding energy between faces includes that of their potentials, and spectra wouldn't show it as it stands. Members can differ in their site and coverage, and their own records have the known errors."], "members": [{"member": "bare Cu(111)", "note": "2p3/2 of surface Cu bonded to 9 Cu, and to N of the species; its sort is unchecked against measurements", "r²SCAN": -0.28, "RPBE": -0.27, "PBEsol": -0.26}, {"member": "bare Cu(100)", "note": "2p3/2 of surface Cu bonded to 8 Cu, and to N of the species; its sort is unchecked against measurements", "r²SCAN": -0.23, "RPBE": -0.24, "PBEsol": -0.23}], "agreement": {"margin": 0.1, "all methods": {"on_each_member's_sign": {"agree": 2, "disagree": 0}, "on_each_pair's_order": {"agree": 0, "disagree": 0, "too_close_to_tell": 1}}, "RPBE against r²SCAN": {"on_each_member's_sign": {"agree": 2, "disagree": 0}, "on_each_pair's_order": {"agree": 0, "disagree": 0, "too_close_to_tell": 1}, "mean_difference": 0.0, "mean_absolute_difference_as_percent_of_the_mean_size": 3.9, "mean_absolute_difference_in_changes_between_members_as_percent_of_their_mean_size": null}, "PBEsol against r²SCAN": {"on_each_member's_sign": {"agree": 2, "disagree": 0}, "on_each_pair's_order": {"agree": 0, "disagree": 0, "too_close_to_tell": 1}, "mean_difference": 0.01, "mean_absolute_difference_as_percent_of_the_mean_size": 3.9, "mean_absolute_difference_in_changes_between_members_as_percent_of_their_mean_size": null}}}]}